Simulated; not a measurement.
{"formula": "C13H14FeO5", "space_group": "P-1", "property": "refractive index and optical absorption", "method": {"name": "r²SCAN+rVV10 by independent particles, moved to HSE06's gap, without excitons, local fields, phonons or spin–orbit coupling", "program": "dft"}, "notes": ["The onsets rest on HSE06's gap, which is too narrow in such crystals, and leave out excitons, which lower a real edge and so take back much of that error, or reverse it. In our two tests, that gap lay 0.3 and 0.4 eV above the measured edge of absorption.", "Coordinates of k are in the reciprocal axes of the conventional cell.", "The remaining notes are on the crystal's structure and ground state.", "In a crystal of molecules, the gap in r²SCAN+rVV10 was typically 35 to 45% narrower than by G₀W₀ in our tests."], "caution": "Some of these results are doubtful; see the notes after them.", "structure": {"cell": {"a": 5.992, "b": 7.369, "c": 14.678, "alpha": 78.05, "beta": 89.88, "gamma": 78.69}, "sites": [["Fe", "2i", 0.1358, 0.1479, 0.2318], ["H", "2i", 0.05, 0.2947, 0.5175], ["H", "2i", 0.054, 0.7879, 0.2268], ["H", "2i", 0.1487, 0.3176, 0.6278], ["H", "2i", 0.1701, 0.0908, 0.6023], ["H", "2i", 0.1775, 0.9658, 0.4659], ["H", "2i", 0.1705, 0.387, 0.9601], ["H", "2i", 0.2297, 0.4851, 0.352], ["H", "2i", 0.3243, 0.5075, 0.4625], ["H", "2i", 0.3284, 0.1533, 1.0066], ["H", "2i", 0.427, 0.1645, 0.3761], ["H", "2i", 0.4411, 0.8169, 0.4608], ["H", "2i", 0.3909, 0.9263, 0.7675], ["H", "2i", 0.4686, 0.3448, 0.9889], ["H", "2i", 0.4846, 0.5679, 0.3626], ["C", "2i", 0.0364, 0.8451, 0.8663], ["C", "2i", 0.0635, 0.2321, 0.5921], ["C", "2i", 0.0665, 0.7722, 0.691], ["C", "2i", 0.1587, 0.8524, 0.2659], ["C", "2i", 0.1739, 0.7746, 0.3709], ["C", "2i", 0.2167, 0.3631, 0.1818], ["C", "2i", 0.2919, 0.9019, 0.418], ["C", "2i", 0.313, 0.5713, 0.388], ["C", "2i", 0.3329, 0.2899, 0.9612], ["C", "2i", 0.3546, 0.9046, 0.2213], ["C", "2i", 0.3683, 0.0562, 0.348], ["C", "2i", 0.3855, 0.2651, 0.8648], ["C", "2i", 0.4688, 0.0153, 0.2648], ["O", "2i", 0.1521, 0.8473, 0.9284], ["O", "2i", 0.1913, 0.7177, 0.6385], ["O", "2i", 0.2697, 0.5015, 0.1459], ["O", "2i", 0.2763, 0.3466, 0.7943], ["O", "2i", 0.4195, 0.8677, 0.1345]], "relaxed_in": "r²SCAN+rVV10", "starting_structure": "a measured one from the Crystallography Open Database"}, "values": {"refractive_index_at_long_wavelengths": 1.74, "electronic_permittivity": 3.04, "refractive_index_at_589_nm": 1.78, "refractive_index_at_589_nm_by_polarisation": {"at 22° from a": 1.73, "at 37° from c": 1.76, "at 55° from c": 1.84}, "birefringence_at_long_wavelengths": 0.092, "birefringence_at_589_nm": 0.108, "abbe_number": 30, "onset_of_direct_absorption_at_1_per_μm_eV": 5.11, "onset_above_band_gap_eV": 0.04, "onset_of_direct_absorption_at_10_per_μm_eV": 5.23, "direct_absorption_at_589_nm_per_μm": 0, "efficiency_of_an_ideal_solar_cell_0.5_μm_thick_by_direct_absorption_percent": 0.0}, "ground_state": {"method": "r²SCAN+rVV10", "program": "dft", "energy_above_hull_meV_per_atom": 218, "magnetic_order": "none"}, "notes_on_the_results": {"notes": ["The shift to HSE06's gap, of 1.12 eV, is probably set by d or f levels. It would then be false for the other transitions, and this spectrum far from the real one.", "Every transition is moved up by 1.12 eV, which makes the least direct gap 5.07 eV, as in HSE06. That is also its band gap.", "The transition across r²SCAN+rVV10's least direct gap, at the zone-boundary point k = (0.5, 0.5, 0), is forbidden or nearly so: its Kane energy 2|p|²/m is under 0.01 eV. The first transition at that point whose mean Kane energy is 1 eV or more lies 0.35 eV higher.", "Some polarisation reaches 1 per μm at 5.09 eV, and at 5.57 eV all of them do, a spread of 0.48 eV. The first polarisation lies at 15° from b and the last at 39° from a, 84° apart. In between, the strongest absorption falls back to 1.6 per μm, at 5.32 eV.", "Up to 12 eV, the mean ε₂, smoothed by 0.1 eV, has 5 peaks, of which the lowest in energy and the most prominent are 3.0 at 5.5 eV, 3.9 at 6.5 eV, 4.7 at 6.9 eV and 2.7 at 11.2 eV.", "If this gap lies between the filled and the empty d levels of Fe, HSE06 may overstate it, since in pyrite it sets such levels over 1 eV farther apart than GW does (Zhang and Jiang, 2021, Front. Chem. 9, 747972). The onsets would then be too high, and the index too low.", "The remaining notes are on the crystal's structure and ground state.", "Its volume ends 6% smaller than in the measured structure from which it began. The calculation leaves out thermal and zero-point expansion."], "on_the_method": {"known_error": "In our test on pyrite, in which so large a shift was set by d levels, this method put the edge of absorption over 1 eV too high."}}, "run_times": {"this_property": ["HSE06 single point with band energies (66 atoms, 12 k-points, bands at 7 k-points): 20 s on 32 vCPUs (AMD EPYC).", "r²SCAN+rVV10 single point with independent-particle optics (66 atoms, 30 k-points, 276 bands, k·p interpolation between the k-points): 47 s on 16 vCPUs (AMD EPYC).", "r²SCAN+rVV10 single point with independent-particle optics (66 atoms, 30 k-points, 1 k-point for the optics, 108 empty bands): 39 s on 16 vCPUs (AMD EPYC).", "Together these used 34 vCPU-minutes."]}}